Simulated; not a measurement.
{"formula": "MnRuAl2", "space_group": "P4/mmm", "property": "orbital make-up of the electronic states", "method": {"name": "r²SCAN, with Löwdin's projections of the states", "program": "our DFT code", "known_error": "In our tests on 61 crystals, our DFT code and VASP agreed within 0.05 eV on a centre and 1 point on a share nine times in ten, but another choice of orbitals often changes a share by 10 to 60% of itself, and typically moves a centre by 0.1 eV, or by 0.3 for an early metal's d and 0.7 for a metal's p."}, "notes": ["Our DFT code projects the states on free atoms' orbitals, made orthogonal by Löwdin's method, and our own script averages over energy, so counts and shares are approximate.", "A shell's centre is the mean energy of the middle 80% of its filled states, over all its element's atoms, and its marks are the means around their 10% and 90% points. Its count includes its share of the bonds, so a formally empty shell has one too.", "Energies are from the Fermi level, and states are counted down to −12 eV, or −17 for Al 3p. A shell may have gaps between its marks, so its centre is a mean and needn't be a level. Weight in a distant band can pull a mark far out, and the centre too.", "Densities of states are of both spins, and are converged to about 5%, except beside narrow peaks and in dips. Those at the Fermi level are averaged over about 0.1 eV, so beside a steep edge they take in its tail.", "The rest of the states lies in shells that aren't named, such as most elements' outer s, or in no orbital, as between the atoms. Most metals' empty p shells aren't projected on, so their neighbours' counts and shares take in part of that weight.", "The remaining notes are on the crystal's structure and ground state.", "r²SCAN can give a metal moments that are too large, or that the real one lacks, and can choose the wrong order."], "caution": "The crystal's structure or ground state is in some doubt; see the notes after the results.", "values": {"filled_shells": {"Mn 3d": {"electrons_per_atom": 5.7, "centre_eV": -2.89, "lower_mark_eV": -4.7, "upper_mark_eV": -1.0}, "Ru 4d": {"electrons_per_atom": 7.7, "centre_eV": -2.73, "lower_mark_eV": -5.3, "upper_mark_eV": -1.1}, "Al 3p": {"electrons_per_atom": 2.2, "centre_eV": -4.07, "lower_mark_eV": -7.6, "upper_mark_eV": -1.3}}, "states_at_the_fermi_level_per_eV_per_atom": 0.23, "mean_states_per_eV_per_atom_in_ranges_from_the_fermi_level": {"−1.5 to 0 eV": 0.57, "−0.3 to 0 eV": 0.24, "0 to 0.3 eV": 0.26, "0 to 1.5 eV": 0.59}, "shares_at_the_fermi_level_percent": {"Mn 3d": 36, "Ru 4d": 31, "Al 3p": 19, "the rest": 14}, "states_at_the_fermi_level_per_eV_per_atom_of_its_element": {"Mn 3d": 0.34, "Ru 4d": 0.29, "Al 3p": 0.088}}, "structure": {"cell": {"a": 3.09, "c": 5.725}, "sites": [["Mn", "1a", 0, 0, 0], ["Ru", "1b", 0, 0, 0.5], ["Al", "2h", 0.5, 0.5, 0.261]], "relaxed_in": "r²SCAN", "starting_structure": "a calculated one from the Alexandria database"}, "ground_state": {"method": "r²SCAN", "program": "our DFT code", "energy_above_hull_meV_per_atom": 8, "magnetic_order": "antiferromagnetic"}, "notes_on_the_results": {"notes": ["Within 1.5 eV of the Fermi level the density of states, per eV and atom and averaged over about 0.1 eV, is highest (1.04) at −1.35 eV. Within 1.5 eV of the Fermi level it is lowest (0.23) at the Fermi level.", "The remaining notes are on the crystal's structure and ground state.", "In its magnetic order, a distortion strains the crystal by up to 0.5%, which is averaged out in the structure that is given."]}, "run_times": {"this_property": ["Our DFT code, r²SCAN single point with density of states (8 atoms, 539 k-points, 3,024-point k-mesh for the density of states, spin-polarised): 35 s on 16 vCPUs (AMD EPYC)."]}}